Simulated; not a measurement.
{"formula": "Y2CuZn16", "space_group": "R3m", "property": "optical response and colour of a metal", "method": {"name": "r²SCAN", "program": "dft", "known_error": "In our tests on 21 metals, its reflectance near 633 nm missed the measured one by 4 percentage points in the median, but by 19 to 28 in copper, TiN and AuAl₂, and in an earlier test by 38 in VN."}, "notes": ["The spectrum is that of independent particles, without local fields or spin–orbit coupling. The free electrons' damping isn't calculated, but taken as 0.1 eV. The transitions between bands are smeared by 0.1 eV, and their lifetimes, which would smooth peaks and dips, are left out.", "A reflectance is a flat surface's at normal incidence, and the colour is that of its mirror reflection in daylight. They and ε are means over polarisations. The film is free-standing and has that mean ε, and the sunlight is AM1.5G. The sphere is far smaller than the wavelength, and a value for a range is a mean over photon energy. The dip is the lowest clear local minimum from 390 to 750 nm, and its place is only rough.", "The lowest plasmon is taken as the first energy at which ε₁ rises through zero with an ε₂ under 2, or under 5 if that zero is sharp. The strongest peak of energy loss can lie far higher. Over 8 eV ε₁ often grazes zero, so the plasmon can be many eV wide, and another zero could have counted. Its energy hasn't been tested against measurement."], "values": {"unscreened_plasma_energy_of_free_electrons_eV": 4.09, "polarisation_of_plasmon_and_onset": "none, as they are those of the mean ε", "lowest_plasmon_eV": 12.7, "interband_onset_eV": null, "reflectance_percent": {"450 nm": 63, "550 nm": 55, "633 nm": 55, "650 nm": 56}, "permittivity_at_633_nm": {"ε1": 0.52, "ε2": 22}, "dip_in_reflectance": {"wavelength_nm": 560, "reflectance_percent": 55}, "interband_ε2": {"0.5 eV": 129, "0.75 eV": 63, "1 eV": 37, "1.25 eV": 27, "1.5 eV": 25, "2 eV": 22, "3 eV": 21, "5 eV": 6.0}, "colour_CIELAB": {"L*": 80, "a*": 2, "b*": -6, "C*": 7}, "sunlight_absorbed_by_an_opaque_piece_percent": 35, "daylight_through_a_10_nm_film_percent": 18, "width_of_hyperbolic_range_eV": 0.0, "absorption_of_a_small_sphere_in_water_um2_per_um3": {"400 to 700 nm": 10, "700 to 1350 nm": 4.9}, "mean_interband_ε2_from_800_to_2500_nm": 48}, "structure": {"cell": {"a": 8.821, "c": 12.95}, "sites": [["Y", "3a", 0, 0, 0], ["Y", "3a", 0, 0, 0.3287], ["Cu", "3a", 0, 0, 0.5649], ["Zn", "3a", 0, 0, 0.762], ["Zn", "9b", 0.1642, 0.8358, 0.15], ["Zn", "9b", 0.1639, 0.8361, 0.4965], ["Zn", "9b", 0.1707, 0.8293, 0.844], ["Zn", "18c", 0.0412, 0.3745, 0.3296]], "relaxed_in": "r²SCAN", "starting_structure": "a calculated one from the Alexandria database"}, "ground_state": {"method": "r²SCAN", "program": "dft", "energy_above_hull_meV_per_atom": 13, "magnetic_order": "none"}, "notes_on_the_results": {"notes": ["The mean ε₁ first rises through zero at 1.93 eV, but with an ε₂ of 22 that is too damped to count as a plasmon. The lowest zero that is sharp, or has little loss, is the plasmon at 12.70 eV.", "Up to 8 eV, the mean ε₂ of the transitions between bands has a local peak of 29 at 2.5 eV. It is already over 1 at 0.3 eV, the lowest energy that is looked at, so no onset is given. A clear window, in which it stays under 1 just above the plasmon, is looked for only where the plasmon lies under 5 eV.", "At 633 nm, by axis, ε is 2.7 + 24i across c and −3.8 + 20i along c. Depending on the polarisation, it reflects 55% across c and 57% along c, a contrast of 3 points by the unrounded values.", "The absorption of a small sphere of it in water has no strong, clear peak between 0.5 and 5 eV, but rises to 66 μm² per μm³ by 5 eV. The sphere's plasmon needs ε₁ near −3.5 and a small ε₂.", "From 1.76 eV to 2.10 eV, ε₁ is negative for one polarisation and positive for another, and that is the widest of several such stretches. But to count as hyperbolic it has to be larger in size than ε₂ in both, and no such range is 0.05 eV wide. Within that stretch it comes nearest at 2.00 eV, where ε is 2.8 + 24i across c and −2.5 + 19i along c."]}, "run_times": {"this_property": ["r²SCAN single point with independent-particle optics (19 atoms, 200 k-points, 216 bands, k·p interpolation between the k-points): 4.6 min on 4 vCPUs (Intel Xeon)."]}}